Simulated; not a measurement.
{"formula": "C12H16AgClN4O6", "space_group": "P-42_1c", "property": "refractive index and optical absorption", "method": {"name": "r²SCAN+rVV10 by independent particles, moved to HSE06's gap, without excitons, local fields, phonons or spin–orbit coupling", "program": "dft", "known_error": "In our tests on 54 crystals with direct gaps over 1.2 eV, it missed the refractive index measured below the gap by 3% on average, while Abbe numbers were about a quarter too high, and absorption near the edge was often only half the measured."}, "notes": ["Local fields would lower the index and the absorption most for light polarised perpendicular to its layers. In our tests on four layered semiconductors, that index less the one within the layers was 0.2 to 0.6 too high, so a large birefringence may be half the real one, and a small one many times too small or of the wrong sign.", "The onsets share the error of HSE06's gap. In our tests on 19 crystals other than halides to which it gave over 6 eV, HSE06 missed the measured gap, mostly an edge of absorption, by 0.65 eV on average, and was usually too narrow.", "Coordinates of k are in the reciprocal axes of the conventional cell.", "The remaining notes are on the crystal's structure and ground state.", "r²SCAN+rVV10 puts Cu's and Ag's filled d levels too high, so such a compound's gap is typically 0.6 to 1.1 eV too narrow, and can close."], "values": {"refractive_index_at_long_wavelengths": 1.59, "electronic_permittivity": 2.53, "refractive_index_at_589_nm": 1.61, "refractive_index_at_589_nm_by_polarisation": {"across c": 1.58, "along c": 1.65}, "birefringence_at_long_wavelengths": 0.06, "birefringence_at_589_nm": 0.064, "abbe_number": 55, "onset_of_direct_absorption_at_1_per_μm_eV": 6.67, "onset_above_band_gap_eV": 0.03, "onset_of_direct_absorption_at_10_per_μm_eV": 6.89, "direct_absorption_at_589_nm_per_μm": 0, "efficiency_of_an_ideal_solar_cell_0.5_μm_thick_by_direct_absorption_percent": 0.0}, "structure": {"cell": {"a": 8.8, "c": 10.937}, "sites": [["Ag", "2a", 0, 0, 0], ["C", "8e", 0.0848, 0.3993, 0.1251], ["C", "8e", 0.1578, 0.2474, 0.8], ["C", "8e", 0.1575, 0.2782, 0.2055], ["O", "4d", 0, 0.5, 0.1999], ["O", "8e", 0.0456, 0.8732, 0.4237], ["N", "8e", 0.1076, 0.1727, 0.8765], ["H", "8e", 0.0098, 0.3419, 0.0598], ["H", "8e", 0.0384, 0.3285, 0.5737], ["H", "8e", 0.0711, 0.2086, 0.2506], ["H", "8e", 0.2282, 0.2041, 0.1489], ["Cl", "2b", 0, 0, 0.5]], "relaxed_in": "r²SCAN+rVV10", "starting_structure": "a measured one from the Crystallography Open Database"}, "ground_state": {"method": "r²SCAN+rVV10", "program": "dft", "energy_above_hull_meV_per_atom": 514, "magnetic_order": "none"}, "notes_on_the_results": {"notes": ["Every transition is moved up by 1.34 eV, which makes the least direct gap 6.66 eV, as in HSE06. The band gap in HSE06 is 6.64 eV, and without phonons nothing is absorbed between the two.", "The transition across r²SCAN+rVV10's least direct gap, at a point near k = (0, 0, 0.31), is weak: its Kane energy 2|p|²/m is 0.02 eV, as a mean over polarisations (0.00 across c and 0.05 along c). Several states lie at each end, and the Kane energy is summed over those at one end. The first transition at that point whose mean Kane energy is 1 eV or more lies 1.03 eV higher.", "The polarisations' onsets lie close together: their spread, from where one reaches 1 per μm to where all do, is 0.07 eV.", "Up to 14 eV, the mean ε₂, smoothed by 0.1 eV, has 5 peaks, of which the lowest in energy and the most prominent are 1.4 at 7.1 eV, 1.9 at 7.8 eV, 4.1 at 9.6 eV and 2.9 at 12.7 eV.", "The remaining notes are on the crystal's structure and ground state.", "Its volume ends 9% smaller than in the measured structure from which it began. The calculation leaves out thermal and zero-point expansion."]}, "run_times": {"this_property": ["HSE06 single point with band energies (80 atoms, 8 k-points, bands at 5 k-points): 38 s on 32 vCPUs (AMD EPYC).", "r²SCAN+rVV10 single point with independent-particle optics (80 atoms, 36 k-points, 18-point k-mesh for the optics, 346 bands, k·p interpolation between the k-points): 56 s on 16 vCPUs (AMD EPYC).", "r²SCAN+rVV10 single point with independent-particle optics (80 atoms, 36 k-points, 1 k-point for the optics, 133 empty bands): 59 s on 16 vCPUs (AMD EPYC).", "Together these used 51 vCPU-minutes."]}}